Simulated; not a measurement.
{"formula": "Sc5Ir4Si10", "space_group": "P4/mbm", "property": "Mössbauer parameters", "of": {"nucleus": "193Ir"}, "method": {"name": "r²SCAN", "program": "dft", "known_error": "These runs use's own PAW data, which differ from the ground state's."}, "notes": ["Spin–orbit coupling is left out, which can move the gradients at and beside Ir. In our tests it moved some heavy elements' by next to nothing, and Bi's in Bi₂Se₃ by over half."], "structure": {"cell": {"a": 12.344, "c": 4.082}, "sites": [["Sc", "2a", 0, 0, 0], ["Sc", "4h", 0.1165, 0.6165, 0.5], ["Sc", "4h", 0.3266, 0.8266, 0.5], ["Ir", "8i", 0.0194, 0.2462, 0], ["Si", "4g", 0.4339, 0.9339, 0], ["Si", "8i", 0.1656, 0.7996, 0], ["Si", "8j", 0.0062, 0.1517, 0.5]], "relaxed_in": "r²SCAN", "starting_structure": "a calculated one from the Materials Project"}, "values": {"sites": {"Ir": {"isomer_shift_mm_per_s": 0.75, "quadrupole_splitting_mm_per_s": -1.5, "Vzz_1e21_V_per_m2": -9.6, "asymmetry": 0.28, "Vzz_axis": "at right angles to c"}}}, "ground_state": {"method": "r²SCAN", "program": "dft", "energy_above_hull_meV_per_atom": 0, "magnetic_order": "none"}, "notes_on_the_results": {"notes": ["The parameters are for atoms at rest. Velocities are for the γ ray of 73 keV. The splitting has the sign of eQVzz, for the ground level's tabulated quadrupole moment Q of +751 mb (Stone, IAEA, INDC(NDS)-0833, 2021).", "By Löwdin's projections in the DFT code, Ir's d orbitals hold 8.13 electrons, and dxy + dx²−y² − (dxz + dyz)/2 − dz² is 0.00, with z along the axis of Vzz. These counts move charge from anions to cations, so they compare only between sites with like neighbours, and to about 0.03 electron. A positive imbalance makes Vzz more positive, but uneven p orbitals, which aren't counted, often outweigh it.", "The isomer shift is against Ir metal, from the density at the nucleus by a straight line that is fitted to the measured shifts of 7 sites. So few sites make the known error itself unsure, and five of them are complex ions, which we calculated in salts of our own choice."]}, "run_times": {"this_property": ["r²SCAN single point with electric field gradients (38 atoms, 162 k-points): 72 s on 4 vCPUs (Intel Xeon).", "r²SCAN single point with electric field gradients on a coarser k-mesh as a check (38 atoms, 80 k-points): 93 s on 4 vCPUs (Intel Xeon).", "r²SCAN single point (38 atoms, 144 k-points): 45 s on 16 vCPUs (AMD EPYC).", "Together these used 23 vCPU-minutes."]}}